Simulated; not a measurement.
{"material": "amorphous As₃₉Se₆₁", "family": "infrared chalcogenide glasses", "design": {"base": "Se", "second": "As", "second_percent": 39, "third": null, "third_percent": 0, "fourth": null, "fourth_percent": 0}, "nominal_atomic_percent": {"As": 39.0, "Se": 61.0}, "method": "A learned potential (a NEP) cooled 6 melts of about 100 atoms (starting temperature 1200 K) at 0.7 K/ps, under 0.3 GPa, and another, PET-MAD, annealed them. r²SCAN+rVV10 then relaxed each glass's atoms and volume at 0 K. The melts were cooled under a load, which was chosen to bring six trial glasses near their measured densities. So fast a quench leaves more disorder than a real glass has, and the composition may really crystallise or unmix. The cells were relaxed in r²SCAN+rVV10 at one k-point, without spin, first by VASP and then more tightly by our DFT code, which moved a cell's atoms by up to 0.99 Å. The density, the neighbours, the spectrum and HSE06's levels are our DFT code's, of the cells as it left them. The moduli, the formation energy and any dielectric constant are VASP's, of the cells as VASP had left them. A cell counts as relaxed if no force is over 0.15 eV/Å. A learned potential proposes how the ions follow a strain or a field, and directions in which it slides are pinned. That can leave one cell's modulus a fifth too high. The moduli are Voigt's averages, an upper bound. Neighbours are counted within 0.4 Å of the sum of their covalent radii but not across four-membered rings, and their means are over the atoms. The mean bond length averages each kind of bond's median. The formation energy is from the elements' crystals and molecules, whose runs had their own cutoff and k-meshes, with no correction. The electrons' responses are plain r²SCAN's. The spectrum is our DFT code's, of independent electrons on a 2×2×2 mesh, with the empty bands raised by HSE06's shift. Tauc's line is fitted where α is 100,000 to 400,000 per cm. The index is at 1550 nm, from that spectrum alone. The index leaves out the defects' absorption, below the Tauc gap or under 0.25 eV in r²SCAN. From that cut up to the foot of the range of Tauc's fit, or to 0.2 eV above the cut if that is higher, ε₂ is capped by a curve of Tauc's form, (1 − cut/E)², which is scaled to meet the spectrum there, so that ε₂ falls to zero with no step. That shape is a choice. The index's standard error holds the cut and the cap still. A nearly gapless cell's index can be a fifth from the others'. In plain r²SCAN the mean gap of the cells is 0.86 eV at Γ, but 0.76 eV on the spectrum's mesh, so a gap at Γ can overstate a cell's band gap.", "check_against_measurements": {"summary": "Against measurements on chalcogenide films and glasses, this method's mean error, and its root-mean-square error in a change, were: density 3% low and 4% (32 cases, and 1 with no value); Young's modulus 14% low and 20% (32 cases); index 7% high and 11% (18 cases); dielectric constant κ 4% high and 24% (8 cases, and 2 with no value); Tauc gap 22% low and 29% (27 cases). Over amorphous materials of all sorts, they were 1% high and 2% for 50 bond lengths, and 1% high and 13% for 53 coordination numbers. Between like materials the Tauc gap did no better than predicting no change. There were too few cases to judge dielectric constant κ. No formation energy or thermal conductivity was compared. The check didn't have the cap on the spectrum, or our DFT code's relaxation, spectra and levels, so the errors with those are untested.", "properties": {"density": {"bar": "met", "least_change_taken_as_resolved": "10%"}, "Young's modulus": {"bar": "missed, with an error in a change of 20%, against a bar of 13% and 44% for predicting no change", "least_change_taken_as_resolved": "22%"}, "refractive index": {"bar": "missed, with an error in a change of 11%, against a bar of 3.5% and 22% for predicting no change", "least_change_taken_as_resolved": "13%"}, "mean bond length": {"bar": "missed, with an error in a change of 2.7% among films, against a bar of 2% and 22% for predicting no change", "least_change_taken_as_resolved": "4%"}, "mean coordination number": {"bar": "missed, with an error in a change of 13% (15% among films), against a bar of 10% and 69% for predicting no change", "least_change_taken_as_resolved": "17%"}}, "failed": {"Tauc gap, between like materials": "an error in a change of 29%, against a bar of 9% and 24% for predicting no change"}}, "density_g_per_cm3": {"mean": 4.418, "standard_error": 0.037, "cells": 6}, "youngs_modulus_gpa": null, "refractive_index": {"mean": 2.855, "standard_error": 0.03, "cells": 6}, "static_dielectric_constant": {"mean": 11.394, "standard_error": 0.136, "cells": 3}, "tauc_gap_ev": {"mean": 1.52, "standard_error": 0.02, "cells": 6}, "mean_coordination": {"mean": 2.393, "standard_error": 0.003, "cells": 6}, "mean_bond_length_angstrom": {"mean": 2.423, "standard_error": 0.001, "cells": 6}, "formation_energy_ev_per_atom": {"mean": -0.029, "standard_error": 0.004, "cells": 6}, "reuss_lower_bound_on_youngs_modulus_gpa": null, "neighbours": {"As": {"As": {"number": 0.197, "median_distance_angstrom": 2.521}, "Se": {"number": 2.816, "median_distance_angstrom": 2.423}}, "Se": {"As": {"number": 1.801, "median_distance_angstrom": 2.423}, "Se": {"number": 0.197, "median_distance_angstrom": 2.362}}}, "spectrum": {"note": "Near and below the gap it includes the defect states that so fast a quench leaves. There one cell's transition can dominate, and so coarse a mesh can exaggerate it. Points that those lowest transitions dominate are left out.", "photon_energy_ev": [1.0, 1.5, 2.0, 2.5, 3.0, 3.5, 4.0, 4.5], "epsilon_2": [0.804, 0.797, 2.1, 5.015, 7.825, 9.095, 9.853, 9.873]}, "each_cells_hse06_gap_between_levels_at_gamma_ev": [0.486, 1.54, 1.375, 1.293, 1.15, 1.571], "hse06_shift_of_the_spectrum_ev": 0.468, "each_cells_refractive_index": [2.964, 2.787, 2.868, 2.847, 2.896, 2.761], "notes_on_the_results": {"why_null": "Values of youngs_modulus_gpa and reuss_lower_bound_on_youngs_modulus_gpa that aren't known to be sound are left out.", "remarks": ["Cell 1 gave no response to a field. As VASP had left it, its gap in r²SCAN is under 0.25 eV, which is too narrow for a finite field.", "HSE06's highest filled and lowest empty levels at Γ may be a defect's.", "HSE06's shift is how much further apart it puts the six levels on each side of the gap, on average, than r²SCAN does.", "Tauc's line is fitted to the cells' mean r²SCAN spectrum of independent electrons, raised by HSE06's shift, where α is 100,000 to 400,000 cm⁻¹.", "The cells that have a spectrum have a mean density of 4.418 g/cm³.", "The index depends on the place and the shape of its cut. With a linear ramp from 0.2 eV below the cut to 0.2 eV above it, in place of the cap, it would be 2.878."]}, "run_times": ["melt and quench on a learned NEP in LAMMPS, and an anneal on PET-MAD-S 1.6, 6 runs (98 to 102 atoms): 662 to 705 s each on 4 vCPUs (Intel Xeon).", "r²SCAN+rVV10 relaxation in our DFT code, 6 runs (98 to 102 atoms): 206 to 463 s each on 8 vCPUs (Intel Xeon).", "r²SCAN optical spectrum and HSE06 levels in our DFT code, 6 runs (98 to 102 atoms): 139 to 333 s each on 16 vCPUs (AMD EPYC, Intel Xeon)."]}